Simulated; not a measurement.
{"formula": "SrMgIn11", "space_group": "C2/m", "property": "Bader charges", "method": {"name": "r²SCAN, with Bader's analysis of the density", "program": "our DFT code", "known_error": "In our tests on over 100 crystals, our DFT code's and VASP's mean charges of an element differed by 0.01 e in the median, and by about 0.3 e at most, in perchlorates, where our DFT code's match a calculation with all the electrons."}, "notes": ["Sites are numbered by element in the order of the structure's list, and are given only where an element's atoms differ by 0.05 e or more.", "A Bader charge is not an oxidation state: in a salt it's usually smaller, and in an alloy it also counts how the atoms share the space.", "Our own script averages the atoms' charges, and gives any maximum of the density on a bond between two like atoms of a non-metal or metalloid to those atoms.", "Electrons between the atoms, as in an electride, count as an atom's unless the density has a maximum there."], "values": {"mean_charges_e": {"Sr": 1.41, "Mg": 1.46, "In": -0.26}, "charges_of_unlike_sites_e": {"In1": -0.49, "In2": -0.17, "In3": -0.32, "In4": -0.19}, "mean_basin_volumes_Å3": {"Sr": 23.6, "Mg": 7.7, "In": 29.3}}, "structure": {"cell": {"a": 5.997, "b": 14.085, "c": 8.819, "beta": 108.06}, "sites": [["Sr", "2a", 0, 0, 0], ["Mg", "2d", 0, 0.5, 0.5], ["In", "2c", 0, 0, 0.5], ["In", "4e", 0.25, 0.25, 0], ["In", "8j", 0.114, 0.3917, 0.2235], ["In", "8j", 0.1961, 0.1779, 0.3585]], "relaxed_in": "r²SCAN", "starting_structure": "a calculated one from the Alexandria database"}, "ground_state": {"method": "r²SCAN", "program": "our DFT code", "energy_above_hull_meV_per_atom": 57, "magnetic_order": "none"}, "run_times": {"this_property": ["Our DFT code, r²SCAN single point with Bader charges (13 atoms, 300 k-points): 21 s on 16 vCPUs (AMD EPYC)."]}}